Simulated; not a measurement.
{"formula": "W0.25Cr0.75", "space_group": "Im-3m", "property": "random alloy", "of": {"alloy": "W1-xCrx", "x": 0.75}, "method": {"name": "r²SCAN on a special quasirandom cell of 60 atoms, at 0 K and without the entropy of mixing", "program": "The DFT code, and icet 4.0 for the arrangement", "known_error": "In our tests on six alloys of two metals, the mixing energy missed the measured or fitted one by 17 meV per atom on average, and by 48 in Cu–Au; but only one of those (Fe–V) had Cr, Fe or Co, and in other tests the formation energies of several compounds of these metals were 100 to 200 meV per atom off."}, "notes": ["The cell's spins were started in the antiferromagnetic order that was found for Cr. No other start was tried, so a lower state may exist, and a real alloy's spins may be disordered. The mixing energy is taken from each end member's own lowest state, which for W has no moments.", "In our tests on metals, r²SCAN made strong magnets' moments 14% too large on average, and gave moments to many that have no magnetic order, which can also shift a mixing energy.", "Spin–orbit coupling is left out, though it is strong on W, and can change or remove the moments, and with them the order and any gap.", "The distances are means over each shared site's 8 nearest atoms.", "Our list of phases has no other structure of this formula, so none was compared.", "r²SCAN puts the magnetic metals Cr, Fe and Co too low in energy beside many of their compounds, so one that has been made can seem unstable, most of all where that element is among its competing phases. In our tests, the formation energies of CoSb, Co₂P, Zr₂Co, HfCo₂, FeGe, FeSi and Cr₃Si lay about 0.1 to 0.2 eV per atom above measured ones, but those of Pt's alloys with Cr or Fe (CrPt₃, FePt, FePt₃ and Fe₃Pt) lay about as far below."], "structure": {"cell": {"a": 3.007}, "sites": [[{"W": 0.25, "Cr": 0.75}, "2a", 0, 0, 0]], "relaxed_in": "r²SCAN", "starting_structure": "one between the relaxed W and Cr, both begun in the structure of W, which is a measured one from the Crystallography Open Database"}, "values": {"mixing_energy_meV_per_atom": 125.9, "interaction_parameter_eV_per_shared_site": 0.671, "formation_energy_eV_per_atom": 0.126, "net_spin_moment_μB_per_atom": 0.0, "mean_sizes_of_spin_moments_in_atomic_spheres_μB": {"Cr": 2.21, "W": 0.65}, "density_g_per_cm3": 10.38, "volume_Å3_per_atom": 13.59, "volume_above_vegards_law_percent": -0.7, "mean_nearest_neighbour_distances_Å": {"W–W": 2.63, "W–Cr": 2.61, "Cr–Cr": 2.6}}, "ground_state": {"method": "r²SCAN", "program": "dft", "energy_above_hull_meV_per_atom": 126}, "notes_on_the_results": {"notes": ["The mixing energy takes the end members on their usual meshes, and would be 125.4 meV per atom with them on the cell's own k-points. In our tests on small cells of metals, the k-points left errors of up to 4 meV per atom in the mixing energy.", "The structure is the supercell's average, in W's symmetry, and the atoms lie up to 0.05 Å from its sites. A learned potential took the relaxation's first steps, and DFT finished it.", "The formation energy is relative to antiferromagnetic bcc Cr and bcc W."]}, "run_times": {"this_property": ["r²SCAN single point, 22 runs: from 1 s (1 atom, 9×9×9 k-mesh, spin-polarised) to 30 s (1 atom, 8,400 k-points) on 4 vCPUs, summing to 2.9 min.", "r²SCAN single point (60 atoms, 140 k-points, spin-polarised): 65 min on 32 vCPUs (AMD EPYC).", "r²SCAN single point (2 atoms, 4,200 k-points, spin-polarised): 41 s on 16 vCPUs (Intel Xeon).", "r²SCAN relaxation, 6 runs: from 4 s (1 atom, 18×18×18 k-mesh, 4 steps) to 21 s (2 atoms, 8,788 k-points, spin-polarised, 5 steps) on 4 vCPUs, summing to 70 s.", "r²SCAN relaxation (60 atoms, 60 k-points, spin-polarised, 6 steps): 2.9 h on 16 vCPUs (AMD EPYC).", "r²SCAN single point with band energies, 4 runs: from 2 s (1 atom, 14×14×14 k-mesh, bands at 413 k-points) to 15 s (2 atoms, 8,788 k-points, bands at 819 k-points, spin-polarised) on 4 vCPUs (AMD EPYC), summing to 31 s.", "r²SCAN single point with density of states (1 atom, 21×21×21 k-mesh): 2 s on 4 vCPUs (Intel Xeon 6975P-C).", "r²SCAN+SOC single point with density of states (1 atom, 21×21×21 k-mesh): 7 s on 4 vCPUs (AMD EPYC 9R45).", "The learned potential PET-OMat, first guess at the structure, which DFT may not use (1 atom): 10 s on 4 vCPUs (AMD EPYC).", "The learned potential PET-OMat, relaxations of the shaken end members, with the choice of their supercell (60 atoms): 23 s on 4 vCPUs (AMD EPYC).", "icet and the learned potential PET-OMat, search for a special quasirandom structure, and its relaxation to start DFT from (60 atoms): 22 s on 4 vCPUs (AMD EPYC).", "Together these used 81 vCPU-hours.", "Of these, the runs added for a random alloy's supercell used 81 vCPU-hours.", "Its runs, timed or not, include those on its pure end members."]}}